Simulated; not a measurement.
{"formula": "Zr4AlGe7", "space_group": "I-4m2", "property": "Bader charges", "method": {"name": "r²SCAN, with Bader's analysis of the density", "program": "our DFT code", "known_error": "In our tests on over 100 crystals, our DFT code's and VASP's mean charges of an element differed by 0.01 e in the median, and by about 0.3 e at most, in perchlorates, where our DFT code's match a calculation with all the electrons."}, "notes": ["Sites are numbered by element in the order of the structure's list, and are given only where an element's atoms differ by 0.05 e or more.", "A Bader charge is not an oxidation state: in a salt it's usually smaller, and in an alloy it also counts how the atoms share the space.", "Our own script averages the atoms' charges, and gives any maximum of the density on a bond between two like atoms of a non-metal or metalloid to those atoms.", "Electrons between the atoms, as in an electride, count as an atom's unless the density has a maximum there."], "values": {"mean_charges_e": {"Zr": 1.4, "Al": 0.72, "Ge": -0.9}, "charges_of_unlike_sites_e": {"Zr1": 1.46, "Zr2": 1.34, "Ge1": -1.51, "Ge2": -0.55, "Ge3": -0.59, "Ge4": -0.94, "Ge5": -0.89}, "mean_basin_volumes_Å3": {"Zr": 14.7, "Al": 13.1, "Ge": 20.9}}, "structure": {"cell": {"a": 3.802, "c": 30.124}, "sites": [["Zr", "4e", 0, 0, 0.1776], ["Zr", "4f", 0, 0.5, 0.0743], ["Al", "2a", 0, 0, 0], ["Ge", "2b", 0, 0, 0.5], ["Ge", "2c", 0, 0.5, 0.25], ["Ge", "2d", 0, 0.5, 0.75], ["Ge", "4e", 0, 0, 0.347], ["Ge", "4f", 0, 0.5, 0.5925]], "relaxed_in": "r²SCAN", "starting_structure": "a calculated one, made by putting other elements into a structure from the Materials Project or the Crystallography Open Database and relaxing it with the learned potential PET-OMat"}, "ground_state": {"method": "r²SCAN", "program": "our DFT code", "energy_above_hull_meV_per_atom": 0, "magnetic_order": "none"}, "run_times": {"this_property": ["Our DFT code, r²SCAN single point with Bader charges (12 atoms, 400 k-points): 42 s on 4 vCPUs (AMD EPYC)."]}}